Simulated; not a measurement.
{"formula": "Sc2NiGe2", "space_group": "P4/mbm", "property": "electric field gradients and quadrupole couplings", "method": {"name": "r²SCAN", "program": "our DFT code", "known_error": "In our tests on 74 crystals, 83 quadrupole couplings of various elements lay typically 10% from the measured ones, and within 25% four times in five, though small ones can be far off."}, "notes": ["The gradients are for atoms at rest. Vzz is the tensor's principal value of largest size. A coupling is the size of eQVzz/h, for the isotope's tabulated quadrupole moment Q (Stone, IAEA, INDC(NDS)-0833, 2021).", "The gradient at Ni is less sure than the known error says. In our repeats of gradients over 0.3 × 10²¹ V/m² that passed our other checks, our DFT code's and VASP's sizes differed by over a quarter at 17 of 48 sites of Ni and 12 of 44 of Ir, against 4% of all others."], "caution": "Some of these results are doubtful; see the notes after them.", "values": {"sites": {"Sc": {"Vzz_1e21_V_per_m2": -1.87, "asymmetry": 0.05, "Vzz_axis": "at right angles to c", "isotope": "45Sc", "quadrupole_coupling_size_MHz": 9.97, "highest_NQR_line_MHz": 2.14}, "Ni": {"Vzz_1e21_V_per_m2": -6.24, "asymmetry": 0.0, "isotope": "61Ni", "quadrupole_coupling_size_MHz": 24.4, "highest_NQR_line_MHz": 12.2}, "Ge": {"Vzz_1e21_V_per_m2": -9.89, "asymmetry": 0.67, "isotope": "73Ge", "quadrupole_coupling_size_MHz": 46.9, "highest_NQR_line_MHz": 7.52}}}, "structure": {"cell": {"a": 6.326, "c": 4.205}, "sites": [["Sc", "4g", 0.1699, 0.6699, 0], ["Ni", "2b", 0, 0, 0.5], ["Ge", "4h", 0.3572, 0.8572, 0.5]], "relaxed_in": "r²SCAN", "starting_structure": "a calculated one from the Alexandria database"}, "ground_state": {"method": "r²SCAN", "program": "our DFT code", "energy_above_hull_meV_per_atom": 93, "magnetic_order": "none"}, "notes_on_the_results": {"notes": ["Among the atoms of Sc, Vzz lies along 2 different directions.", "At Ni and Ge, a coarser mesh of k-points may change the gradient by up to a quarter, or by 0.04 × 10²¹ V/m² where it is small.", "The remaining notes are on the crystal's structure and ground state.", "Another structure of this formula, one from OQMD in space group C2/m, lies 80 meV per atom below the crystal."]}, "run_times": {"this_property": ["Our DFT code, r²SCAN single point with electric field gradients (10 atoms, 2,268 k-points): 24 s on 16 vCPUs (Intel Xeon).", "Our DFT code, r²SCAN single point with electric field gradients (10 atoms, 1,078 k-points): 41 s on 4 vCPUs (Intel Xeon).", "Together these used 9.1 vCPU-minutes."]}}